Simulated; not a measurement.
{"formula": "La2CuRhO6", "space_group": "P2_1/m", "property": "band gap", "method": {"name": "HSE06, without phonons or spin–orbit coupling", "program": "dft", "known_error": "In our tests on nine magnetic oxides of copper, HSE06's gap was always wider than the measured one, by 1.4 eV on average."}, "notes": ["An atomic sphere holds only a third to three quarters of a 4d or 5d ion's spin.", "Coordinates of k are in the reciprocal axes of the conventional cell.", "The remaining notes are on the crystal's structure and ground state.", "Without a U, r²SCAN can turn an insulating oxide or halide with moments into a metal.", "r²SCAN can give a metal moments that are too large, or that the real one lacks, and can choose the wrong order."], "caution": "Some of these results are doubtful; see the notes after them.", "values": {"band_gap_eV": 0.61, "gap_type": "indirect", "valence_top_at": "zone-boundary point k = (0.5, 0, −0.5)", "conduction_bottom_at": "zone-boundary point k = (0.5, 0.5, 0)", "least_direct_gap_eV": 0.73, "least_direct_gap_at": "zone-boundary point k = (0.5, 0, −0.5)", "sizes_of_the_largest_moments_within_atomic_spheres_μB": {"Cu": 0.94, "Rh": 0.52, "O": 0.15}}, "structure": {"cell": {"a": 7.783, "b": 7.777, "c": 8.042, "beta": 90.94}, "sites": [["La", "2e", 0.2189, 0.25, 0.2513], ["La", "2e", 0.2327, 0.25, 0.7863], ["La", "2e", 0.7232, 0.25, 0.781], ["La", "2e", 0.7268, 0.25, 0.2649], ["Cu", "2a", 0, 0, 0], ["Cu", "2b", 0.5, 0, 0], ["Rh", "2c", 0, 0, 0.5], ["Rh", "2d", 0.5, 0, 0.5], ["O", "2e", 0.0715, 0.25, 0.5288], ["O", "2e", 0.462, 0.25, 0.4354], ["O", "2e", 0.5276, 0.25, 0.0293], ["O", "2e", 0.9768, 0.25, 0.9674], ["O", "4f", 0.0413, 0.5415, 0.7439], ["O", "4f", 0.248, 0.557, 0.4547], ["O", "4f", 0.2492, 0.0281, 0.036], ["O", "4f", 0.4576, 0.0441, 0.7444]], "relaxed_in": "r²SCAN", "starting_structure": "a guess, made by putting other elements into another crystal's structure, and relaxing or resizing it with learned potentials"}, "ground_state": {"method": "r²SCAN", "program": "dft", "energy_above_hull_meV_per_atom": 0, "band_gap_eV": 0.0, "magnetic_order": "antiferromagnetic"}, "notes_on_the_results": {"notes": ["HSE06 can hold up moments and open a false gap in a compound of a 4d or 5d metal that is really a metal, as many ruthenates and molybdates are.", "The structure was relaxed as a metal's, since r²SCAN leaves it no gap."]}, "run_times": {"this_property": ["HSE06 single point with band energies, 3 runs (40 atoms, 36 k-points, spin-polarised): from 7.4 min (bands at 7 k-points) to 8.5 min (bands at 9 k-points) on 32 vCPUs (Intel Xeon), summing to 24 min.", "PBEsol+U single point, 6 runs (40 atoms, 8 k-points, spin-polarised): 26 to 91 s each on 4 vCPUs, summing to 5.4 min.", "PBEsol+U search for the lowest filling of the orbitals (40 atoms, 8 k-points, spin-polarised, light settings): 4.3 min on 16 vCPUs (Intel Xeon).", "Together these used 14 vCPU-hours."]}}